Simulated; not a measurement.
{"formula": "Li3Ni(BO3)2", "space_group": "P-1", "property": "effective masses", "method": {"name": "r²SCAN+U without spin–orbit coupling or phonons, as the bare bands' conductivity masses, averaged over each edge's carriers at 300 K", "program": "The DFT code and BoltzTraP2 26.3.1"}, "notes": ["A carrier's mass is the harmonic mean over directions.", "The distance to the next band is the least at one k-point, among the states within 0.1 eV of the edge.", "The moments are held in their order, which a real crystal may have lost at 300 K. Another order, even of nearly the same energy, can halve or double a heavy mass.", "Values are capped at 50 mₑ. A heavier mass is only rough, and the interpolation's noise can make it far too light.", "These masses can depend strongly on the U, and with the same U two codes differed by a quarter in one of our tests. Real carriers in such a crystal may hop as small polarons, which are left out.", "The remaining notes are on the crystal's structure and ground state.", "In our tests on oxides, the gap in r²SCAN with a U missed measured ones by 0.5 eV on average, and was about as often too wide as too narrow.", "r²SCAN+U can choose the wrong magnetic order, or give one to a crystal that really has none."], "caution": "Some of these results are doubtful; see the notes after them.", "structure": {"cell": {"a": 4.913, "b": 6.236, "c": 7.928, "alpha": 74.4, "beta": 89.25, "gamma": 89.57}, "sites": [["Li", "2i", 0.1725, 0.2609, 0.389], ["Li", "2i", 0.1776, 0.9612, 0.738], ["Li", "2i", 0.3227, 0.1012, 0.0716], ["Ni", "2i", 0.345, 0.4452, 0.7237], ["B", "2i", 0.1663, 0.6774, 0.0904], ["B", "2i", 0.3392, 0.8295, 0.427], ["O", "2i", 0.1178, 0.3305, 0.9088], ["O", "2i", 0.2066, 0.9939, 0.3139], ["O", "2i", 0.2195, 0.7193, 0.5874], ["O", "2i", 0.2966, 0.8372, 0.9697], ["O", "2i", 0.297, 0.5187, 0.2214], ["O", "2i", 0.3887, 0.2268, 0.6014]], "relaxed_in": "r²SCAN+U (U = 2.4 eV on Ni)", "starting_structure": "a calculated one from the Alexandria database"}, "values": {"electron_mass_mₑ": 44, "electron_masses_by_direction_mₑ": {"at 28° from the normal to the bc plane": 17, "at 20° from [011]": "over 50", "at 6° from [1−11]": "over 50"}, "electron_density_of_states_mass_mₑ": 23, "effective_density_of_conduction_states_at_300_K_per_cm3": 2.7e+21, "distance_to_the_next_conduction_band_of_its_spin_eV": 0.0, "hole_mass_mₑ": 20, "hole_masses_by_direction_mₑ": {"at 8° from [1−10]": 13, "at 8° from [11−1]": 14, "at 13° from [101]": "over 50"}, "hole_density_of_states_mass_mₑ": 13, "effective_density_of_valence_states_at_300_K_per_cm3": 1.2e+21, "distance_to_the_next_valence_band_of_its_spin_eV": 0.0}, "ground_state": {"method": "r²SCAN+U", "program": "dft", "energy_above_hull_meV_per_atom": 79, "magnetic_order": "antiferromagnetic"}, "notes_on_the_results": {"notes": ["Electrons: 17.2 mₑ at 28° from the normal to the bc plane, 140 at 20° from [011] and 320 at 6° from [1−11], with a harmonic mean of 43.9. Their density-of-states mass, with all bands and valleys, is 22.8 mₑ. At the edge's own wavevector, the next band of its spin lies 0.06 eV higher. Among the states within 0.1 eV of the edge, that vertical distance falls to zero.", "Holes: 13.4 mₑ at 8° from [1−10], 14.4 at 8° from [11−1] and 100 at 13° from [101], with a harmonic mean of 19.5. Their density-of-states mass, with all bands and valleys, is 13.1 mₑ. At the edge's own wavevector, the next band of its spin lies 0.07 eV lower. Among the states within 0.1 eV of the edge, that vertical distance falls to zero.", "The gap of these bands, 1.72 eV, is well under HSE06's, 3.03, but HSE06 can overstate the gaps of such compounds, so either may be the nearer.", "The magnetic cell is twice as large as the crystal's primitive cell. That folds the bands, so the next band can be the same one, brought from another wavevector."], "on_the_method": {"known_error": "We have no test on magnets or on bands as narrow as its electrons' and holes', whose masses depend strongly on the functional and the U, and whose real carriers often hop as small polarons."}}, "run_times": {"this_property": ["r²SCAN+U single point with band energies, 7 runs (48 atoms, 96 k-points, spin-polarised): from 49 s (bands at 1 k-point) to 4.1 min (bands at 165 k-points) on 16 vCPUs (Intel Xeon), summing to 20 min.", "BoltzTraP2, band interpolation and Boltzmann transport (48 atoms, 30 bands, 199 irreducible k-points): 9 s on 4 vCPUs (AMD EPYC).", "Together these used 5.4 vCPU-hours."]}}